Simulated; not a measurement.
{"step": "Sc(Me-amd)3* → Sc(Me-amd)2* + Me-amd*", "covered_by": "Sc*, 21 in the cell, or 10.3 a nm²", "abbreviations": {"Me-amd": "N,N'-dimethylacetamidinate, C4H9N2"}, "face": "Al₃Sc(111)", "about": "Part of a network of reactions for the thermal atomic layer deposition of Al3Sc on itself. The slab was cut from the crystal at rev-vdW-DF2's lattice (a = 4.094 Å), and is 7.3 Å thick, with its lowest 50% of atoms held and Al and Sc outermost. In rev-vdW-DF2 it had the lowest surface energy of 9 endings of 5 low-index faces that aren't polar, each in its smallest cell, at chemical potentials midway between those of the film's equilibria with its two neighbouring solids. In rev-vdW-DF2's tests of this slab with Cl, CO and an adatom, a finer k-mesh than the energies' moved an energy of adsorption by up to 0.03 eV (2.3%), a wider cell (where the site was the same) by 0.04 eV (2.8%), and more held layers by 0.11 eV (7.6%), where the percentages are of those energies' mean size.", "method": "Plane-wave PAW DFT in our DFT code. rev-vdW-DF2 made the structures and vibrations, from starts that learned potentials proposed, and r²SCAN+rVV10, optB88-vdW and RPBE are single points on those structures. optB88-vdW is close kin to rev-vdW-DF2, so their agreement shows little. RPBE has no dispersion, so it binds large fragments too weakly, to the slab and to each other. A star marks what is adsorbed. Energies are electronic, with no zero-point energy unless they say so. PET-MAD ran with D3 dispersion. The slab is Al84Sc28, with its lowest 56 atoms held, in a cell of 2.03 nm² by 27.5 Å, with a dipole correction. Its k-mesh is 2×2 shifted for structures and 2×2 shifted for energies, which are extrapolated from a Gaussian smearing of 0.2 eV. Each energy had a search for lower electronic states. rev-vdW-DF2's also tested for a magnet, and the other methods have spin only where it found one. But r²SCAN+rVV10, which favours magnets, was tried with spin on this layer in any case. In a bond or a structure the slab's atoms are marked (s) and the layer's (l), and z is from the slab's highest atom under the layer alone. Atoms count as bonded within 1.22 times the sum of their covalent radii plus 0.1 Å, and hollows of different stacking aren't told apart. Wavenumbers are with the slab held still, so by the reduced mass the stretch of a bond to one of its atoms is too low, by up to about half where that atom is much the lighter. The layer is held still too, so the stretch of a heavy atom's bond to one of its light atoms can be several times too low. The layer serves as the surface. Its atoms stay near their places in the lowest arrangement found in which all touch the slab, and none of the slab's moves by over about 1.8 Å. Each energy is taken against that layer alone. Whatever the equation names is added to the whole layer. Whether such a layer would form, or last at a process's temperature, isn't tested here. Each reactant and product is at its lowest found, in a cell of its own with the whole layer.", "the_layer_alone_in_rev-vdW-DF2": {"copies_by_their_bonds": {"Sc to 3 Al": 14, "Sc to 1 Sc": 7}, "contacts_of_bonding_length_between_copies": {"Sc–Sc": 63}}, "search": "The learned potential PET-MAD began 32 scans, and refined the lowest. DFT tried 2 of its lowest paths, and a lower one may exist. Moves between sites are taken to be faster than the step.", "known_errors": ["Against 15 barriers of small molecules on Ru, Rh, Ir and NiAl, derived from measurements (three are those of functionals that match molecular beams, one of them RPBE), the mean absolute error was 0.41 eV (46% of the mean size) in rev-vdW-DF2, 0.50 (55%) in r²SCAN+rVV10, 0.35 (39%) in optB88-vdW and 0.16 (18%) in RPBE. On average rev-vdW-DF2 put the 7 from the gas 0.56 eV (77%) too low, the 5 splittings on the surface 0.29 eV (31%) too low and the 3 recombinations 0.28 eV (22%) too high. In rev-vdW-DF2, 29 differences between them of over 0.2 eV (0.87 on average) were 58% off, and 86% had the right sign. So rev-vdW-DF2 missed our pass mark (0.2 eV and 25%, with differences under 50% off and 85% right in sign). RPBE met it. Trends between faces are barely tested. No measured case had a halogen, a precursor or a large ligand, or was on Mo or a silicide.", "In all 26 whole reactions that were checked against tabulated enthalpies (of metal halides, carbonyls and RuO₄), all four methods put the way from the gaseous precursor to the film too far uphill, by a mean 1.6 to 1.9 eV a molecule (47% to 57% of the mean size). Their spread doesn't show this error, and how it's shared among the steps is unknown.", "That check is of clean faces. Among spectators only two values were checked, water's binding among O on Ru and CO's barrier to burning among O on Rh (with 0.44 of a layer, against the measured 0.5), and the mean absolute error was 0.18 eV (20% of the mean size) in rev-vdW-DF2, 0.33 (37%) in r²SCAN+rVV10, 0.18 (21%) in optB88-vdW and 0.27 (30%) in RPBE. These are too few for a pass.", "A lower arrangement may exist. A fragment that is no step's reactant has seldom had such a start.", "Of 161 random states and tops on covered faces, a search twice as long from another seed found one lower by over 0.1 eV for 29 (18%), by 1.12 eV at most, and only a higher one for 25. It found one for 1 of the 2 that had none.", "In 14 random cases with no spin in the narrower cells, VASP's r²SCAN+rVV10 gave the saddles' heights over their two ends within 0.008 eV of this program's on average (1.0% of their mean size), and 0.04 eV at worst."], "outcome": "The top is a saddle that was converged on DFT's forces, with a negative curvature along its mode. DFT relaxations from its two sides gave the structures before and after it. Those could stop at 0.05 eV/Å, so either may be a shelf and no true minimum.", "top_above_the_reactants_eV": {"covered": {"rev-vdW-DF2": 0.24, "r²SCAN+rVV10": 0.25, "optB88-vdW": 0.24, "RPBE": 0.4, "range": "0.16 eV, 57% of their mean size (0.01 eV without RPBE)"}, "clean": {"rev-vdW-DF2": 0.18, "r²SCAN+rVV10": 0.21, "optB88-vdW": 0.17, "RPBE": 0.14}}, "top_above_the_free_molecule_eV": {"covered": {"rev-vdW-DF2": -6.82, "r²SCAN+rVV10": -6.88, "optB88-vdW": -7.07, "RPBE": -1.98, "range": "5.09 eV, 89% of their mean size (0.25 eV without RPBE)", "signs": "agree"}, "clean": {"rev-vdW-DF2": -2.43, "r²SCAN+rVV10": -2.52, "optB88-vdW": -2.61, "RPBE": 0.38}}, "rise_of_the_top_from_the_clean_face_eV": {"rev-vdW-DF2": -4.38, "r²SCAN+rVV10": -4.37, "optB88-vdW": -4.47, "RPBE": -2.36, "range": "2.11 eV, 54% of their mean size (0.10 eV without RPBE)", "signs": "agree"}, "rates": {"about": "By transition-state theory, at kT/h over the highest in free energy of the top and the two sides, with no tunnelling, diffusion or count of equivalent paths. Where two fragments meet, a constant is per site, and is to be multiplied by both coverages. The adsorbate's atoms vibrate harmonically on a rigid slab, with imaginary modes and those under 50 cm⁻¹ raised to that, which understates the entropy of what is loosely bound. They leave out the layer's own vibrations and the entropy of its arrangements. The products apart have no energy here, so no rise to them is counted.", "°C": [200, 300, 400], "forward": {"rev-vdW-DF2_zero_point_change_to_the_top_eV": -0.02, "rev-vdW-DF2_prefactor_over_the_top_at_300_°C_per_s": "7.0e+12", "log10_rate_constant_per_s": {"rev-vdW-DF2": [10.4, 10.8, 11.2], "r²SCAN+rVV10": [10.4, 10.8, 11.1], "optB88-vdW": [10.5, 10.9, 11.2], "RPBE": [8.7, 9.4, 10.0], "range": [1.8, 1.5, 1.2], "range_without_RPBE": [0.1, 0.1, 0.1]}}, "from_the_gas": {"about": "Of an ideal gas that is trapped at every collision, and then either leaves or takes this step, on 15 sites a nm².", "collisions_per_site_and_s_at_10_Pa": [4700.0, 4200.0, 3900.0], "log10_chance_per_collision": {"rev-vdW-DF2": [0.0, 0.0, 0.0], "r²SCAN+rVV10": [0.0, 0.0, 0.0], "optB88-vdW": [0.0, 0.0, 0.0], "RPBE": [0.0, 0.0, 0.0], "range": [0.0, 0.0, 0.0], "range_without_RPBE": [0.0, 0.0, 0.0]}}}, "in_rev-vdW-DF2": {"apart": {"Sc(Me-amd)3*": "Sc to 4 Sc; N to 1 Sc (×2); C to 3 Sc (×3); C to 1 Sc (×5); N to 3 Sc (×2); H to 1 Sc (×3); N to 2 Sc (×2)"}, "along_the_path": {"before": {"eV_against_the_top_on_the_structures_mesh": -0.23, "parting_Sc1–N27_Å": 2.48, "bonded": "Sc to 4 Sc; N to 1 Sc (×2); C to 3 Sc (×3); C to 1 Sc (×5); N to 3 Sc (×2); H to 1 Sc (×3); N to 2 Sc (×2)"}, "top": {"eV_against_the_top_on_the_structures_mesh": 0.0, "parting_Sc1–N27_Å": 3.2, "bonded": "Sc to 4 Sc; N to 2 Sc (×2); C to 3 Sc (×3); N to 3 Sc (×3); C to 1 Sc (×4); H to 1 Sc (×3); N to 1 Sc"}, "after": {"eV_against_the_top_on_the_structures_mesh": -0.42, "parting_Sc1–N27_Å": 3.8, "bonded": "Sc to 4 Sc; N to 2 Sc (×3); C to 3 Sc (×2); N to 3 Sc (×3); C to 1 Sc (×2); H to 1 Sc (×2); C to 2 Sc (×2)"}}, "at_the_top": {"bonds_to_the_slab_Å": {"Sc1–Sc(l)": [2.87, 3.02, 3.06, 3.33], "N6–Sc(l)": [2.28, 2.47], "C7–Sc(l)": [2.34, 2.39, 2.64], "N12–Sc(l)": [2.18, 2.31, 2.39], "C13–Sc(l)": [2.57], "H15–Sc(l)": [2.17], "C17–Sc(l)": [2.69], "H20–Sc(l)": [2.23], "N21–Sc(l)": [2.29, 2.29, 2.31], "C22–Sc(l)": [2.35, 2.39, 2.67], "N27–Sc(l)": [2.24, 2.27, 2.46], "C28–Sc(l)": [2.69], "H31–Sc(l)": [2.29], "N36–Sc(l)": [2.12], "C37–Sc(l)": [2.51, 2.57, 2.59], "C38–Sc(l)": [2.45], "N42–Sc(l)": [2.21, 2.25]}, "own_bonds_Å": {"Sc1–C2": 2.63, "Sc1–H3": 2.21, "Sc1–N6": 2.19, "C2–N6": 1.47, "N6–C7": 1.48, "C7–C8": 1.53, "C7–N12": 1.49, "N12–C13": 1.48, "C17–N21": 1.48, "N21–C22": 1.51, "C22–C23": 1.53, "C22–N27": 1.52, "N27–C28": 1.46, "Sc1–C32": 2.79, "Sc1–N36": 2.13, "C32–N36": 1.46, "N36–C37": 1.46, "C37–C38": 1.53, "C37–N42": 1.48, "N42–C43": 1.47}, "bader_charge_e": -5.4, "bader_charges_e": {"Sc1": 0.98, "C2": 0.28, "N6": -1.26, "C7": 0.09, "C8": -0.02, "N12": -1.28, "C13": 0.25, "C17": 0.27, "N21": -1.27, "C22": 0.07, "C23": -0.01, "N27": -1.29, "C28": 0.27, "C32": 0.29, "N36": -1.25, "C37": 0.13, "C38": -0.12, "N42": -1.24, "C43": 0.3}, "work_function_eV": {"the_layer_alone": 3.72, "with_it": 2.61}, "wavenumbers_cm-1": "62i 38 98 104 112 119 125 129 132 138 148 155 163 172 181 188 197 201 209 219 228 229 242 245 255 261 267 280 283 287 288 308 317 322 327 330 342 345 350 367 372 396 452 476 487 492 524 532 606 642 663 695 706 718 743 793 814 941 951 954 957 975 983 994 1003 1021 1024 1043 1044 1048 1056 1057 1066 1069 1073 1074 1090 1115 1123 1126 1131 1151 1152 1159 1309 1331 1353 1360 1368 1369 1374 1377 1380 1383 1390 1401 1403 1413 1416 1420 1425 1428 1438 1443 1446 1446 1470 1471 1488 1504 1514 2580 2640 2649 2674 2689 2787 2791 2818 2832 2845 2865 2881 2887 2892 2892 2899 2902 2903 2911 2912 2923 2933 2957 2960 2962 2968 2987", "structure_Å": "Sc1 0.00 0.00 4.47; C2 -0.51 1.90 6.21; H3 0.13 0.99 6.44; H4 0.08 2.74 6.60; H5 -1.41 1.78 6.84; N6 -0.82 2.01 4.78; C7 -1.65 3.17 4.39; C8 -2.74 3.53 5.40; H9 -3.41 4.33 4.99; H10 -3.39 2.68 5.62; H11 -2.36 3.93 6.36; N12 -0.85 4.37 4.02; C13 -0.48 5.27 5.13; H14 -1.35 5.74 5.62; H15 0.17 6.13 4.79; H16 0.15 4.78 5.90; C17 5.81 1.99 4.89; H18 6.08 1.10 5.47; H19 5.32 2.72 5.55; H20 6.79 2.49 4.63; N21 5.03 1.67 3.68; C22 3.71 0.96 3.90; C23 3.73 0.13 5.18; H24 2.77 -0.41 5.27; H25 3.90 0.70 6.11; H26 4.52 -0.65 5.12; N27 2.51 1.88 3.84; C28 2.47 2.84 4.95; H29 2.65 2.36 5.93; H30 1.51 3.38 5.01; H31 3.24 3.66 4.86; C32 -0.01 -2.51 5.69; H33 0.10 -3.61 5.71; H34 1.03 -2.11 5.72; H35 -0.53 -2.19 6.62; N36 -0.66 -2.03 4.47; C37 -2.10 -2.12 4.31; C38 -2.73 -3.18 5.22; H39 -2.83 -2.88 6.28; H40 -2.10 -4.10 5.26; H41 -3.77 -3.46 4.90; N42 -2.73 -0.78 4.35; C43 -3.48 -0.43 5.56; H44 -2.86 -0.46 6.48; H45 -3.89 0.60 5.46; H46 -4.37 -1.06 5.73; Sc(l) -0.42 -2.19 2.37; Sc(l) 0.48 2.88 2.87; Sc(l) -2.34 1.16 3.29; Sc(l) 2.06 0.34 2.28; Sc(l) -2.72 4.13 2.55; Sc(l) -0.24 5.97 2.66; Sc(l) 6.86 2.23 2.42; Sc(l) 3.81 3.33 2.66; Sc(l) 5.00 -0.20 2.32; Sc(l) -3.69 -1.47 2.48; Sc(l) -2.71 -4.29 3.04"}}, "doubts": ["Some of these results are doubtful; see the notes after them."], "notes_on_the_results": {"doubts": ["Sc(Me-amd)3* moves an atom of the slab or the layer by 0.76 Å, so it doesn't simply lie on the face as that was cut.", "The top moves an atom of the slab or the layer by 0.9 Å, so it doesn't simply lie on the face as that was cut.", "The top has a moment in r²SCAN+rVV10 that differs from rev-vdW-DF2's by over 2 μB, so that energy may include the slab's own magnetism.", "The top had the program's warning on its electronic state: lower energy magnetic state.", "The layer alone has a moment in r²SCAN+rVV10 that differs from rev-vdW-DF2's by over 2 μB, so that energy may include the slab's own magnetism."]}, "run_times": ["a search for a fragment's layers with the learned potential PET-MAD (147 atoms): 5,693 s on 16 vCPUs (Intel Xeon).", "anneals by molecular dynamics, and relaxations with a learned potential, and not DFT (133 atoms): 142 s on one shared H100.", "relaxations with a learned potential, and not DFT (133 atoms): 1 s on one shared H100.", "rev-vdW-DF2 relaxation of a slab in our DFT code, 5 runs (133 atoms): 259 to 1,219 s each on 16 vCPUs (AMD EPYC, Intel Xeon).", "rev-vdW-DF2 single point on a slab in our DFT code, with a search for lower electronic states, 4 runs (133 to 179 atoms): 81 to 1,003 s each on 16 vCPUs (AMD EPYC, Intel Xeon).", "a search for a fragment's poses with the learned potential PET-MAD (179 atoms): 5,232 s on 16 vCPUs (AMD EPYC).", "a search for a step's saddles with the learned potential PET-MAD (179 atoms): 3,663 s on 16 vCPUs (AMD EPYC).", "rev-vdW-DF2 search for a saddle and its ends in our DFT code, with the learned potential PET-MAD choosing the steps (179 atoms): 12,992 s on 16 vCPUs (Intel Xeon).", "r²SCAN+rVV10 single point on a slab in our DFT code, with a search for lower electronic states, 4 runs (133 to 179 atoms): 181 to 5,378 s each on 16 vCPUs (AMD EPYC, Intel Xeon).", "optB88-vdW single point on a slab in our DFT code, with a search for lower electronic states, 2 runs (133 to 179 atoms): 54 to 194 s each on 16 vCPUs (AMD EPYC, Intel Xeon).", "RPBE single point on a slab in our DFT code, with a search for lower electronic states, 2 runs (133 to 179 atoms): 63 to 66 s each on 16 vCPUs (AMD EPYC, Intel Xeon).", "rev-vdW-DF2 force constants of an adsorbate by finite differences in our DFT code, 8 runs (179 atoms): 1,295 to 4,062 s each on 16 vCPUs (AMD EPYC, Intel Xeon)."]}